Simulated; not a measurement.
{"formula": "FeRhIr6", "space_group": "P4/mmm", "property": "relaxed structure and formation energy", "method": {"name": "r²SCAN", "program": "dft", "known_error": "On magnetic metals in our tests, it missed measured formation enthalpies by 0.08 eV per atom and volumes by 2% on average. Its competing phases and elements may have used any of our builds. Put on one zero, their energies agreed within 0.13 meV per atom in nine of ten, but about one magnetic run in fifty ended in another state."}, "notes": ["A learned potential took the relaxation's first steps, and DFT finished it. No distortion of lower symmetry was looked for, except any that an order of spins or orbitals brings, so the crystal may be unstable against one.", "The values with spin–orbit coupling rest on a further run, with no atom moved and the spins started along c. All the others leave it out.", "The hull is built from a list of measured and predicted phases of these elements, in the same method. Most of those were relaxed by a learned potential and then loosely by DFT, which in a few left the potential's cell as it was.", "In our tests the cohesive energies of 22 transition metals missed by 0.4 eV per atom on average, and a compound carries its elements' errors in proportion.", "The states at the Fermi level are averaged over about 0.1 eV.", "A label such as Ir1 counts that element's sites, in the structure's order.", "The formation energy is relative to ferromagnetic bcc Fe, fcc Rh and fcc Ir.", "Our list of phases has no other structure of this formula, so none was compared.", "r²SCAN puts the magnetic metals Cr, Fe and Co too low in energy beside many of their compounds, so one that has been made can seem unstable, most of all where that element is among its competing phases. In our tests, the formation energies of CoSb, Co₂P, Zr₂Co, HfCo₂, FeGe, FeSi and Cr₃Si lay about 0.1 to 0.2 eV per atom above measured ones, but those of Pt's alloys with Cr or Fe (CrPt₃, FePt, FePt₃ and Fe₃Pt) lay about as far below.", "r²SCAN can give a metal moments that are too large, or that the real one lacks, and can choose the wrong order."], "structure": {"cell": {"a": 3.819, "c": 7.64}, "sites": [["Fe", "1a", 0, 0, 0], ["Rh", "1b", 0, 0, 0.5], ["Ir", "1c", 0.5, 0.5, 0], ["Ir", "1d", 0.5, 0.5, 0.5], ["Ir", "4i", 0, 0.5, 0.2488]], "relaxed_in": "r²SCAN", "before_relaxation": {"source": "a calculated one from the Alexandria database", "space_group": "P4/mmm", "cell": {"a": 3.847, "c": 7.666}, "sites": [["Fe", "1a", 0, 0, 0], ["Rh", "1b", 0, 0, 0.5], ["Ir", "1c", 0.5, 0.5, 0], ["Ir", "1d", 0.5, 0.5, 0.5], ["Ir", "4i", 0, 0.5, 0.246]]}}, "values": {"formation_energy_eV_per_atom": -0.049, "energy_above_hull_meV_per_atom": 25, "cohesive_energy_eV_per_atom": 6.65, "band_gap_eV": 0.0, "states_at_fermi_level_per_eV_per_atom": 0.84, "unenhanced_sommerfeld_coefficient_mJ_per_K2_per_mol_of_atoms": 1.97, "density_g_per_cm3": 19.55, "volume_Å3_per_atom": 13.93, "magnetic_order": "antiferromagnetic", "kind_of_order_is_decided_in_this_method": true, "net_moment_μB_per_formula_unit": 0.0, "formation_energy_with_spin_orbit_eV_per_atom": -0.058, "band_gap_with_spin_orbit_eV": 0.0, "states_at_fermi_level_with_spin_orbit_per_eV_per_atom": 0.87, "dimensions_of_bonding": 3, "is_polar": false, "nearest_neighbours_Å": {"Fe–Ir": 2.69, "Ir–Ir": 2.69, "Rh–Ir": 2.7}, "neighbours": {"Fe": "12 Ir (8 at 2.69 and 4 at 2.70 Å) [cuboctahedron]", "Rh": "12 Ir (4 at 2.70 and 8 at 2.71 Å) [cuboctahedron]", "Ir1": "8 Ir at 2.69 Å and 4 Fe at 2.70 Å [cuboctahedron]", "Ir2": "4 Rh at 2.70 Å and 8 Ir at 2.71 Å [cuboctahedron]", "Ir3": "2 Fe at 2.69 Å, 8 Ir (2 at 2.69, 4 at 2.70 and 2 at 2.71 Å) and 2 Rh at 2.71 Å [cuboctahedron]"}, "shortest_distances_of_other_pairs_Å": {"Fe–Fe": 3.82, "Rh–Rh": 3.82, "Fe–Rh": 3.82}, "lowest_mixture_of_other_formulas": [{"formula": "FeIr7", "space_group": "Fm-3m", "share_of_atoms": 0.667, "formation_energy_eV_per_atom": -0.071, "structure_is_from": "Alexandria"}, {"formula": "RhIr2", "space_group": "Immm", "share_of_atoms": 0.25, "formation_energy_eV_per_atom": -0.027, "structure_is_from": "Alexandria"}, {"formula": "FeRh", "space_group": "Pm-3m", "share_of_atoms": 0.083, "formation_energy_eV_per_atom": -0.235, "structure_is_from": "the Materials Project"}], "energy_above_that_mixture_meV_per_atom": 25}, "run_times": {"relaxation_and_ground_state": ["The learned potential PET-OMat, first guess at the structure, which DFT may not use (8 atoms): 10 s on 4 vCPUs (AMD EPYC).", "r²SCAN single point, 2 runs (8 atoms, spin-polarised): 17 s (72 k-points) and 26 s (294 k-points, light settings) on 4 vCPUs (AMD EPYC).", "r²SCAN relaxation, 3 runs (spin-polarised): from 13 s (8 atoms, 384 k-points, 5 steps) to 41 s (16 atoms, 400 k-points, 4 steps) on 16 vCPUs (AMD EPYC), summing to 78 s.", "r²SCAN single point, 9 runs: from 5 s (8 atoms, 294 k-points, light settings) to 26 s (8 atoms, 810 k-points, spin-polarised) on 4 vCPUs (AMD EPYC), summing to 2.5 min.", "r²SCAN single point, 4 runs (16 atoms, spin-polarised): from 11 s (150 k-points, light settings) to 28 s (400 k-points) on 16 vCPUs (AMD EPYC), summing to 62 s.", "r²SCAN single point with band energies (16 atoms, 400 k-points, bands at 166 k-points, spin-polarised): 46 s on 16 vCPUs (AMD EPYC).", "r²SCAN single point with density of states (16 atoms, 108 k-points, 864-point k-mesh for the density of states, spin-polarised): 36 s on 16 vCPUs (AMD EPYC).", "r²SCAN+SOC single point with density of states (16 atoms, 108 k-points, 864-point k-mesh for the density of states): 94 s on 16 vCPUs (AMD EPYC).", "Together these used 98 vCPU-minutes."]}}